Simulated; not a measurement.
{"formula": "Ta3Te2Se4", "space_group": "P3m1", "property": "relaxed structure and formation energy", "method": {"name": "r²SCAN+rVV10", "program": "dft", "known_error": "On layered crystals in our tests, it missed measured formation enthalpies by 0.08 eV per atom and volumes by 1.9% on average. Its competing phases and elements may have used any of our builds. Put on one zero, their energies agreed within 0.13 meV per atom in nine of ten, but about one magnetic run in fifty ended in another state."}, "notes": ["A learned potential took the relaxation's first steps, and DFT finished it. No distortion of lower symmetry was looked for, except any that an order of spins or orbitals brings, so the crystal may be unstable against one.", "The values with spin–orbit coupling rest on a further run, with no atom moved and the spins started along c. All the others leave it out.", "The hull is built from a list of measured and predicted phases of these elements, in the same method. Most of those were relaxed by a learned potential and then loosely by DFT, which in a few left the potential's cell as it was.", "In our tests the cohesive energies of 22 transition metals missed by 0.4 eV per atom on average, and a compound carries its elements' errors in proportion.", "The states at the Fermi level are averaged over about 0.1 eV.", "A label such as Ta1 counts that element's sites, in the structure's order.", "The formation energy is relative to bcc Ta, trigonal Te and trigonal Se.", "The magnetic orders were compared without spin–orbit coupling, which is strong on Ta, and can change which is lowest.", "r²SCAN+rVV10 can give a metal moments that are too large, or that the real one lacks, and can choose the wrong order."], "caution": "Some of these results are doubtful; see the notes after them.", "values": {"formation_energy_eV_per_atom": -0.727, "energy_above_hull_meV_per_atom": 46, "cohesive_energy_eV_per_atom": 5.26, "band_gap_eV": 0.0, "states_at_fermi_level_per_eV_per_atom": 0.42, "unenhanced_sommerfeld_coefficient_mJ_per_K2_per_mol_of_atoms": 1.0, "density_g_per_cm3": 8.3, "volume_Å3_per_atom": 24.75, "magnetic_order": "antiferromagnetic", "kind_of_order_is_decided_in_this_method": false, "net_moment_μB_per_formula_unit": 0.0, "formation_energy_with_spin_orbit_eV_per_atom": -0.725, "band_gap_with_spin_orbit_eV": 0.0, "states_at_fermi_level_with_spin_orbit_per_eV_per_atom": 0.63, "dimensions_of_bonding": 2, "is_polar": true, "nearest_neighbours_Å": {"Ta–Se": 2.61, "Ta–Te": 2.77}, "neighbours": {"Ta1": "6 Te at 2.77 Å and 6 Ta at 3.52 Å [TaTe₆ trigonal prism]", "Ta2 and Ta3": "6 Se at 2.61 to 2.62 Å and 6 Ta at 3.52 Å [TaSe₆ trigonal prism]", "Te1 and Te2": "3 Ta at 2.77 Å", "Se1, Se2, Se3 and Se4": "3 Ta at 2.61 to 2.62 Å"}, "lowest_mixture_of_other_formulas": [{"formula": "TaSe2", "space_group": "P6_3/mmc", "share_of_atoms": 0.5, "formation_energy_eV_per_atom": -0.938, "structure_is_from": "the Materials Project"}, {"formula": "Ta3Te4Se2", "space_group": "Cm", "share_of_atoms": 0.5, "formation_energy_eV_per_atom": -0.598, "structure_is_from": "our own calculations"}], "energy_above_that_mixture_meV_per_atom": 42}, "structure": {"cell": {"a": 3.521, "c": 20.744}, "sites": [["Ta", "1a", 0, 0, 0], ["Ta", "1a", 0, 0, 0.3592], ["Ta", "1b", "1/3", "2/3", 0.6705], ["Te", "1b", "1/3", "2/3", 0.0909], ["Te", "1b", "1/3", "2/3", 0.9093], ["Se", "1a", 0, 0, 0.5913], ["Se", "1a", 0, 0, 0.7499], ["Se", "1b", "1/3", "2/3", 0.2798], ["Se", "1b", "1/3", "2/3", 0.4384]], "relaxed_in": "r²SCAN+rVV10", "before_relaxation": {"source": "a calculated one from the Alexandria database", "space_group": "P3m1", "cell": {"a": 3.534, "c": 22.575}, "sites": [["Ta", "1a", 0, 0, 0], ["Ta", "1a", 0, 0, 0.3558], ["Ta", "1b", "1/3", "2/3", 0.6735], ["Te", "1b", "1/3", "2/3", 0.0847], ["Te", "1b", "1/3", "2/3", 0.9154], ["Se", "1a", 0, 0, 0.6], ["Se", "1a", 0, 0, 0.747], ["Se", "1b", "1/3", "2/3", 0.2823], ["Se", "1b", "1/3", "2/3", 0.4292]]}}, "notes_on_the_results": {"notes": ["Through its 6 Te, Ta1 shares edges with 6 Ta. Through their 6 Se, Ta2 and Ta3 each share edges with 6 Ta.", "The strongest bonds, judged by their lengths, form layers, and the shortest contact between those is Se–Se at 3.77 Å.", "The crystal lies 46 meV per atom above another structure of this formula, one from our own calculations in space group C2/m. That structure has a formation energy of −0.772 eV per atom and 23.5 Å³ per atom, and is listed with 9 atoms in its primitive cell. On its own mesh of k-points, that structure's gap is zero in r²SCAN+rVV10.", "The magnetic order is undecided, since the lowest states are too close to rank with confidence.", "Spin–orbit coupling's change in the states at the Fermi level is so large that it may come from a sharp peak in the density of states, and is then unreliable."]}, "run_times": {"relaxation_and_ground_state": ["The learned potential PET-MAD, first guess at the structure, which DFT may not use (9 atoms): 19 s on 4 vCPUs (Intel Xeon).", "r²SCAN+rVV10 single point, 2 runs (9 atoms): 17 s (242 k-points, light settings) and 21 s (98 k-points, spin-polarised) on 4 vCPUs (AMD EPYC).", "r²SCAN+rVV10 single point, 24 runs (spin-polarised, light settings): from 9 s (9 atoms, 242 k-points) to 82 s (36 atoms, 72 k-points) on 16 vCPUs, summing to 8.4 min.", "r²SCAN+rVV10 relaxation, 5 runs (spin-polarised): from 18 s (9 atoms, 450 k-points, 2 steps) to 60 s (18 atoms, 225 k-points, 5 steps) on 16 vCPUs, summing to 3.1 min.", "r²SCAN+rVV10 single point with band energies (18 atoms, 225 k-points, bands at 68 k-points, spin-polarised): 73 s on 16 vCPUs (AMD EPYC).", "r²SCAN+rVV10 single point with density of states (18 atoms, 64 k-points, 512-point k-mesh for the density of states, spin-polarised): 31 s on 16 vCPUs (AMD EPYC).", "r²SCAN+rVV10+SOC single point with density of states (18 atoms, 64 k-points, 512-point k-mesh for the density of states): 67 s on 16 vCPUs (AMD EPYC).", "Together these used 3.9 vCPU-hours."]}}